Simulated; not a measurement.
{"formula": "Si2BAs", "space_group": "I-42d", "property": "barrier to an atom's migration", "of": {"atom": "As", "mechanism": "vacancy", "path": "the easiest"}, "method": {"name": "HSE06 in a supercell, on paths from nudged elastic bands in the learned potential PET-MAD", "program": "The DFT code, with UPET 0.3.1 and ASE 3.30 for the paths", "known_error": "In our tests on 21 barriers of charged defects in insulators, nearly all of them vacancies, HSE06 missed the measured one by 0.16 eV on average and was too low in 17, where r²SCAN missed by 0.13 eV; none of those defects was neutral; the highest of those barriers is about 2.7 eV."}, "notes": ["The barrier is the least energy, above the lowest form of one isolated vacancy, at which the hops that were found join into an endless path. The energy to make the vacancy, its binding to other defects, and zero-point motion are left out.", "The potential's own figures and the size corrections come from structures that the learned potential PET-MAD relaxed and DFT didn't. The potential was trained on r²SCAN.", "Each energy has its own size correction, for the strain between the defect and its periodic copies, which the potential finds in a cell of 320 atoms.", "HSE06 samples the supercell's whole zone with a mesh of 9 k-points.", "For such a defect a potential can be much farther from DFT than for a simple ion in a salt.", "Fixed settings of the search for hops, unless a run says otherwise: BFGS relaxes the defect's forms to 0.015 eV/Å or for 150 steps, whichever comes first. Each hop is first relaxed halfway along, in up to 5 of the roomiest ways past the atoms in between. Only hops that may bear on a barrier, and a few more, get a band, by one of those ways. Another way gets one only if its middle lies below that band's top, so a lower way can be missed. A band starts with 5 to 9 images between its ends, and has springs of 1 eV/Å² and the improved tangent. FIRE moves it to 0.3 eV/Å or for 25 steps, and then, with its top image climbing and looser limits for the others, to 0.04 eV/Å or for 80 steps. A band that passes a resting place is split there. A top image that hasn't settled is then moved on its own, by BFGS. A hop is given up if its ends relax to other places, if over 0.12 eV/Å is left on its top image, or if an atom jumps over 2.2 Å between images. In a larger cell BFGS relaxes each form and saddle to 0.01 eV/Å or for 110 steps, with a saddle kept from moving along its unstable mode, or along its band if none is found. It counts as lost there if its fastest atom's distance to one of its 4 nearest neighbours changes by over 0.3 Å. Any band still running 120 minutes into the search is stopped, and so is any relaxation at 180 minutes.", "Fixed settings of the denser bands in PET-MAD: up to 12 hops that still have no saddle, and may decide the easiest path or the barrier that was asked for, get such bands from two starts, and keep the lower. Those have 7 to 35 images between their ends, whatever number the run has set, and springs of 5 eV/Å². FIRE moves them whole for up to 250 steps, and only then do their top images climb, by BFGS. They are given up 220 minutes into the search, and in this potential the search's other two limits on time are 180 minutes longer than usual.", "Fixed settings of DFT's correction of a hop: it takes up to 10 quasi-Newton steps, which start from the potential's force constants and move no atom over 0.2 Å. They end once the next is predicted to change the energy by under 0.02 eV, or 0.06 after the last that is allowed, and that change is added. A saddle whose first forces reach 0.15 eV/Å (rms) is also tested by a step off it, if any step is left. HSE06 takes its own such steps after the semilocal functional's, from that one's geometry and force constants wherever it has settled the cell."], "caution": "Some of these results are doubtful; see the notes after them.", "values": {"barrier_eV": 2.84, "path_crosses_the_crystal": "in all three directions", "hops_calculated_in_DFT": [{"between": "two As sites", "length_Å": 3.57, "direction": "along ⟨201⟩", "saddle_above_the_lowest_form_eV": 2.84}], "neighbours_of_the_moving_atom": {"at_the_limiting_saddle": "3 Si at 2.28 to 2.57 Å, 2 more Si at 2.79 Å and 2 B at 3.01 Å", "nearest_other_atom_there": "Si at 3.23 Å", "nearest_Si_there_had_they_not_moved": "1.97 to 2.68 Å", "nearest_Si_when_it_is_on_its_lattice_site": "4 at 2.39 Å"}, "size_correction_in_the_barrier_eV": -0.01, "by_the_learned_potential_alone": {"barrier_eV": 2.4, "energies_along_the_limiting_hop_without_size_correction_eV": [0.0, 0.38, 1.62, 2.22, 2.41, 2.2, 1.54, 0.37, 0.0], "limiting_hop_bows_by_Å": 0.4}}, "structure": {"cell": {"a": 5.085, "c": 10.043}, "sites": [["Si", "8d", 0.188, 0.25, 0.125], ["B", "4a", 0, 0, 0], ["As", "4b", 0, 0, 0.5]], "relaxed_in": "r²SCAN", "starting_structure": "a calculated one from the Alexandria database"}, "ground_state": {"method": "r²SCAN", "program": "dft", "energy_above_hull_meV_per_atom": 20, "magnetic_order": "none"}, "notes_on_the_results": {"notes": ["The supercell has 64 atoms and repeats every 10.2 Å, with the crystal's lattice held. The supercell is neutral, but its vacancy may pass charge to the crystal's bands, and a real one may be charged. The lattice is r²SCAN's, and HSE06's own could give another barrier.", "For comparison, r²SCAN by the DFT code puts the limiting saddle 2.87 eV above the same form of the vacancy, with the same correction for the cell's size, where HSE06 has 2.84.", "With the vacancy at rest the supercell has a filled level that doesn't lie clearly below the crystal's conduction band, so the vacancy itself may be charged. A band's carriers are described poorly by so few k-points, which can shift the barrier.", "The supercell's net moment is 0.5 μB with the vacancy at rest, and 1.0 at the saddle. Each was started from one pattern of spins, and other states of the spins or orbitals, which weren't searched, could shift the barrier.", "On the vacancy and the saddle as r²SCAN had relaxed them, HSE06 found forces of 0.02 and 0.05 eV/Å (rms), for which the change from relaxing, under 0.02 eV, was only estimated.", "In the supercell the potential has 2.41 eV for the saddle that limits its own easiest path, and on the same structures, with no atom moved, a second potential, PET-OMat, has 2.56 eV.", "The search follows a limited number of forms and hops, and can miss a lower path. Of 2 candidate hops, 1 was followed to a saddle. The search dropped 1 of the 2 beforehand, for lying over about 5 eV halfway or for sliding to another resting place.", "The remaining notes are on the crystal's structure and ground state.", "In r²SCAN, a gap as narrow as this crystal's is often half the real one, or less."]}, "run_times": {"this_property": ["HSE06 single point, 3 runs: from 9 s (8 atoms, 75 k-points) to 3.1 min (63 atoms, 9 k-points, spin-polarised) on 16 vCPUs (AMD EPYC), summing to 5.9 min.", "r²SCAN single point (8 atoms, 75 k-points): 6 s on 4 vCPUs (AMD EPYC).", "r²SCAN single point, 4 runs (63 atoms, 9 k-points, spin-polarised): 20 to 29 s each on 16 vCPUs (AMD EPYC), summing to 96 s.", "The learned potential PET-MAD, relaxations and nudged elastic bands for a vacancy's hops, then single points of the smaller cell in PET-OMat (63 atoms, at least 1 path, minima and saddles relaxed again with 319 atoms): 1.7 min on 16 vCPUs (AMD EPYC).", "The learned potential PET-MAD, finite-difference Hessian to precondition DFT's steps, 2 runs (63 atoms): 46 to 50 s each on 4 vCPUs (AMD EPYC).", "Together these used 2.6 vCPU-hours."]}}